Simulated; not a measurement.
{"formula": "Zn5TeSe4", "space_group": "R3m", "property": "band gap", "method": {"name": "HSE06, without phonons or spin–orbit coupling, but for the values that name the coupling", "program": "dft", "known_error": "In our tests on 150 semiconductors to which it gave 1 to 4 eV, HSE06 missed the measured gap by 0.3 eV on average, and was up to about 1 eV too narrow in ionic ones."}, "notes": ["The change that spin–orbit coupling makes to the gap is from HSE06 made self-consistent with it.", "In our tests on 16 gaps under 4 eV, HSE06 with the coupling was 0.2 eV narrower than measured on average, and it can be 1 eV narrower in an ionic crystal."], "values": {"band_gap_eV": 1.45, "gap_type": "direct", "valence_top_at": "Γ", "conduction_bottom_at": "Γ", "least_direct_gap_eV": 1.45, "band_gap_with_spin_orbit_eV": 1.15, "least_direct_gap_with_spin_orbit_eV": 1.15}, "structure": {"cell": {"a": 4.072, "c": 49.845}, "sites": [["Zn", "3a", 0, 0, 0], ["Zn", "3a", 0, 0, 0.1946], ["Zn", "3a", 0, 0, 0.398], ["Zn", "3a", 0, 0, 0.593], ["Zn", "3a", 0, 0, 0.7963], ["Te", "3a", 0, 0, 0.6459], ["Se", "3a", 0, 0, 0.049], ["Se", "3a", 0, 0, 0.2439], ["Se", "3a", 0, 0, 0.4473], ["Se", "3a", 0, 0, 0.8456]], "relaxed_in": "r²SCAN", "starting_structure": "a calculated one from the Alexandria database"}, "ground_state": {"method": "r²SCAN", "program": "dft", "energy_above_hull_meV_per_atom": 20, "band_gap_eV": 0.98, "band_gap_with_spin_orbit_eV": 0.72, "magnetic_order": "none"}, "run_times": {"this_property": ["HSE06 single point with band energies (10 atoms, 100 k-points, bands at 1 k-point): 59 s on 16 vCPUs (AMD EPYC).", "HSE06 single point (10 atoms, 16 k-points): 9 s on 16 vCPUs (AMD EPYC).", "HSE06+SOC single point (10 atoms, 16 k-points): 51 s on 16 vCPUs (AMD EPYC).", "Together these used 32 vCPU-minutes."]}}